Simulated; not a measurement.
{"formula": "MnScF7", "space_group": "P2_1", "property": "band gap and magnetic moments under pressure", "method": {"name": "r²SCAN+U (U = 1.7 eV on Mn), from cells of slightly less and more volume with the shape and atoms relaxed, at 0 K", "program": "dft", "known_error": "In our tests of r²SCAN on nine mostly stiff crystals without moments, the gap's dE/d ln V was on average 1.0 eV from the measured one and its dE/dP 7 meV per GPa, though a soft crystal's error per GPa can be many times that, and those tests say nothing of a magnet's slopes."}, "notes": ["The remaining notes are on the crystal's structure and ground state.", "In our tests on five chlorides and bromides, the gap in r²SCAN with a U was up to 1.5 eV too narrow. We have tested no fluoride, whose gap may be several eV too narrow.", "r²SCAN+U can choose the wrong magnetic order, or give one to a crystal that really has none."], "caution": "Some of these results are doubtful; see the notes after them.", "structure": {"cell": {"a": 5.523, "b": 5.192, "c": 7.9, "beta": 107.87}, "sites": [["Mn", "2a", 0.1562, 0, 0.2721], ["Sc", "2a", 0.3765, 0.0069, 0.7981], ["F", "2a", 0.0812, 0.9878, 0.0411], ["F", "2a", 0.036, 0.214, 0.731], ["F", "2a", 0.1217, 0.6986, 0.7435], ["F", "2a", 0.2297, 0.001, 0.5146], ["F", "2a", 0.3514, 0.2863, 0.2848], ["F", "2a", 0.432, 0.7968, 0.2992], ["F", "2a", 0.4687, 0.2759, 0.9921]], "relaxed_in": "r²SCAN+U (U = 1.7 eV on Mn)", "starting_structure": "a guess, made by putting other elements into another crystal's structure, and relaxing or resizing it with learned potentials"}, "values": {"gap_slope_with_pressure_meV_per_GPa": null, "gap_slope_with_log_volume_eV": null, "least_direct_gap_slope_with_log_volume_eV": -2.09, "log_moment_slope_with_log_volume": 0.03, "hydrostatic_bulk_modulus_GPa": 48.1}, "ground_state": {"method": "r²SCAN+U", "program": "dft", "energy_above_hull_meV_per_atom": 0, "band_gap_eV": 3.08, "magnetic_order": "antiferromagnetic"}, "notes_on_the_results": {"notes": ["With 2% less and more volume (steps of 0.02 in ln V), and the shape and atoms relaxed, in the same magnetic order, the pressure changes by +1.03 and −0.89 GPa, which is a bulk modulus of 48.1 GPa. Each 1% of volume changes a by 0.47%, b by 0.30% and c by 0.37%, and the angles too.", "The r²SCAN+U gap changes by +47 meV when squeezed and by −60 meV when stretched. Those make no single slope, as the bottom of the conduction bands moves to another k-point when squeezed. The squeezed side alone gives a dE/d ln V of −2.37 eV and the stretched side −3.00, and neither counts as a result.", "The least direct gap changes by +43 meV when squeezed and by −41 meV when stretched, so its dE/d ln V is −2.09 eV and its dE/dP is 43.5 meV per GPa.", "The integral of the spin density's size, which is 0.36 μB per atom, changes by −0.07% when squeezed and by +0.05% when stretched, so d ln m/d ln V is 0.03."]}, "run_times": {"this_property": ["r²SCAN+U relaxation in a fixed cell, 9 runs (36 atoms, 96 k-points, spin-polarised): from 1.8 min (2 steps) to 3.4 min (5 steps) on 16 vCPUs (AMD EPYC), summing to 26 min.", "r²SCAN+U single point with band energies, 3 runs (36 atoms, 96 k-points, bands at 57 k-points, spin-polarised): 93 s to 3.0 min each on 16 vCPUs, summing to 6.3 min.", "Together these used 8.5 vCPU-hours."]}}